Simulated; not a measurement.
{"series": "Ions by the loss of X from CdX2, in the gas", "what_changes": "the ligand X", "about": "These values are gathered from the members' own records, and the series may have further members that aren't given here. A pair of members is compared in the methods that have both. The methods disagree on it if two put it in opposite orders, each by more than any stated margin, and it's otherwise too close to tell if one is within that margin. Signs are counted likewise. A percentage is null where the mean size is within the margin. Agreement between methods doesn't show that they're right.", "quantities": [{"quantity": "the threshold at 0 K of dissociative attachment, with the electron on what is lost, in eV", "methods_and_checks": ["A threshold is the least energy that an electron has to bring for the parts at rest, with no barrier or resonance calculated, and a negative one means that the step gives out energy. Single points in PySCF, in a triple-zeta basis with diffuse functions (quadruple zeta for CCSD(T)), on ωB97X-D3(BJ) structures, with a shared spin–orbit shift and, unless the value is vertical, zero-point energy. A member may never have been made. Each ion has the lowest form that any start reached. Other isomers weren't searched for, and may lie lower. Thresholds of attachment aren't checked against measurements."], "members": [{"member": "e⁻ + CdH2 → CdH + H⁻ (X = H)", "ωB97M-V": 2.36, "PBE0-D3(BJ)": 2.34, "r²SCAN-D4": 2.28, "B2GP-PLYP-D3(BJ)": 2.42, "CCSD(T)": 2.3}, {"member": "e⁻ + CdMe2 → CdMe + CH3⁻ (X = Me)", "ωB97M-V": 2.7, "PBE0-D3(BJ)": 2.66, "r²SCAN-D4": 2.56, "B2GP-PLYP-D3(BJ)": 2.65, "CCSD(T)": 2.62}, {"member": "e⁻ + CdF2 → CdF + F⁻ (X = F)", "ωB97M-V": 1.15, "PBE0-D3(BJ)": 1.07, "r²SCAN-D4": 1.13, "B2GP-PLYP-D3(BJ)": 1.01, "CCSD(T)": 1.09}, {"member": "e⁻ + CdCl2 → CdCl + Cl⁻ (X = Cl)", "ωB97M-V": 0.38, "PBE0-D3(BJ)": 0.32, "r²SCAN-D4": 0.28, "B2GP-PLYP-D3(BJ)": 0.3, "CCSD(T)": 0.34}, {"member": "e⁻ + CdBr2 → CdBr + Br⁻ (X = Br)", "ωB97M-V": 0.19, "PBE0-D3(BJ)": 0.13, "r²SCAN-D4": 0.08, "B2GP-PLYP-D3(BJ)": 0.13, "CCSD(T)": 0.13}, {"member": "e⁻ + CdI2 → CdI + I⁻ (X = I)", "ωB97M-V": -0.05, "PBE0-D3(BJ)": -0.1, "r²SCAN-D4": -0.17, "B2GP-PLYP-D3(BJ)": -0.06, "CCSD(T)": -0.11}, {"member": "e⁻ + Cd(OH)2 → Cd(OH) + OH⁻ (X = OH, hydroxo)", "ωB97M-V": 1.82, "PBE0-D3(BJ)": 1.77, "r²SCAN-D4": 1.75, "B2GP-PLYP-D3(BJ)": 1.72, "CCSD(T)": 1.75}], "agreement": {"margin": 0.05, "all methods": {"on_each_member's_sign": {"agree": 6, "disagree": 0, "too_close_to_tell": 1}, "on_each_pair's_order": {"agree": 21, "disagree": 0}}, "PBE0-D3(BJ) against ωB97M-V": {"on_each_member's_sign": {"agree": 6, "disagree": 0, "too_close_to_tell": 1}, "on_each_pair's_order": {"agree": 21, "disagree": 0}, "mean_difference": -0.0514, "mean_absolute_difference_as_percent_of_the_mean_size": 4.2, "mean_absolute_difference_in_changes_between_members_as_percent_of_their_mean_size": 1.6}, "r²SCAN-D4 against ωB97M-V": {"on_each_member's_sign": {"agree": 6, "disagree": 0, "too_close_to_tell": 1}, "on_each_pair's_order": {"agree": 21, "disagree": 0}, "mean_difference": -0.0914, "mean_absolute_difference_as_percent_of_the_mean_size": 7.4, "mean_absolute_difference_in_changes_between_members_as_percent_of_their_mean_size": 3.5}, "B2GP-PLYP-D3(BJ) against ωB97M-V": {"on_each_member's_sign": {"agree": 6, "disagree": 0, "too_close_to_tell": 1}, "on_each_pair's_order": {"agree": 21, "disagree": 0}, "mean_difference": -0.0543, "mean_absolute_difference_as_percent_of_the_mean_size": 5.8, "mean_absolute_difference_in_changes_between_members_as_percent_of_their_mean_size": 5.8}, "CCSD(T) against ωB97M-V": {"on_each_member's_sign": {"agree": 6, "disagree": 0, "too_close_to_tell": 1}, "on_each_pair's_order": {"agree": 21, "disagree": 0}, "mean_difference": -0.0614, "mean_absolute_difference_as_percent_of_the_mean_size": 5.0, "mean_absolute_difference_in_changes_between_members_as_percent_of_their_mean_size": 1.0}}}, {"quantity": "the threshold at 0 K of dissociative ionisation, in eV", "methods_and_checks": ["A threshold is the least energy that an electron has to bring for the parts at rest, with no barrier or resonance calculated, and a negative one means that the step gives out energy. Single points in PySCF, in a triple-zeta basis with diffuse functions (quadruple zeta for CCSD(T)), on ωB97X-D3(BJ) structures, with a shared spin–orbit shift and, unless the value is vertical, zero-point energy. A member may never have been made. Each ion has the lowest form that any start reached. Other isomers weren't searched for, and may lie lower. The check that follows covers only the members that are marked as within it. On 16 measured thresholds of dissociative ionisation (of halomethanes, three hydrides and three carbonyls), ωB97M-V is off by a mean of 0.25 eV (2.1%), which passes the limit of 3% that was set beforehand, as do its trends."], "members": [{"member": "e⁻ + CdH2 → CdH⁺ + H + 2 e⁻ (X = H)", "ωB97M-V": 10.6, "PBE0-D3(BJ)": 10.53, "r²SCAN-D4": 10.69, "B2GP-PLYP-D3(BJ)": 10.52, "CCSD(T)": 10.61}, {"member": "e⁻ + CdMe2 → CdMe⁺ + CH3 + 2 e⁻ (X = Me)", "ωB97M-V": 9.76, "PBE0-D3(BJ)": 9.65, "r²SCAN-D4": 9.58, "B2GP-PLYP-D3(BJ)": 9.61, "CCSD(T)": 9.72}, {"member": "e⁻ + CdF2 → CdF⁺ + F + 2 e⁻ (X = F)", "ωB97M-V": 13.38, "PBE0-D3(BJ)": 13.35, "r²SCAN-D4": 13.57, "B2GP-PLYP-D3(BJ)": 13.43, "CCSD(T)": 13.46}, {"member": "e⁻ + CdCl2 → CdCl⁺ + Cl + 2 e⁻ (X = Cl)", "ωB97M-V": 12.5, "PBE0-D3(BJ)": 12.5, "r²SCAN-D4": 12.63, "B2GP-PLYP-D3(BJ)": 12.47, "CCSD(T)": 12.52}, {"member": "e⁻ + CdBr2 → CdBr⁺ + Br + 2 e⁻ (X = Br)", "ωB97M-V": 11.77, "PBE0-D3(BJ)": 11.85, "r²SCAN-D4": 11.98, "B2GP-PLYP-D3(BJ)": 11.81, "CCSD(T)": 11.84}, {"member": "e⁻ + CdI2 → CdI⁺ + I + 2 e⁻ (X = I)", "ωB97M-V": 10.91, "PBE0-D3(BJ)": 11.0, "r²SCAN-D4": 11.07, "B2GP-PLYP-D3(BJ)": 10.95, "CCSD(T)": 10.93}, {"member": "e⁻ + Cd(OH)2 → Cd(OH)⁺ + OH + 2 e⁻ (X = OH, hydroxo)", "ωB97M-V": 11.79, "PBE0-D3(BJ)": 11.72, "r²SCAN-D4": 11.83, "B2GP-PLYP-D3(BJ)": 11.82, "CCSD(T)": 11.87}], "agreement": {"margin": 0.05, "all methods": {"on_each_member's_sign": {"agree": 7, "disagree": 0}, "on_each_pair's_order": {"agree": 20, "disagree": 0, "too_close_to_tell": 1}}, "PBE0-D3(BJ) against ωB97M-V": {"on_each_member's_sign": {"agree": 7, "disagree": 0}, "on_each_pair's_order": {"agree": 20, "disagree": 0, "too_close_to_tell": 1}, "mean_difference": -0.0157, "mean_absolute_difference_as_percent_of_the_mean_size": 0.6, "mean_absolute_difference_in_changes_between_members_as_percent_of_their_mean_size": 6.2}, "r²SCAN-D4 against ωB97M-V": {"on_each_member's_sign": {"agree": 7, "disagree": 0}, "on_each_pair's_order": {"agree": 20, "disagree": 0, "too_close_to_tell": 1}, "mean_difference": 0.0914, "mean_absolute_difference_as_percent_of_the_mean_size": 1.2, "mean_absolute_difference_in_changes_between_members_as_percent_of_their_mean_size": 9.9}, "B2GP-PLYP-D3(BJ) against ωB97M-V": {"on_each_member's_sign": {"agree": 7, "disagree": 0}, "on_each_pair's_order": {"agree": 20, "disagree": 0, "too_close_to_tell": 1}, "mean_difference": -0.0143, "mean_absolute_difference_as_percent_of_the_mean_size": 0.5, "mean_absolute_difference_in_changes_between_members_as_percent_of_their_mean_size": 5.9}, "CCSD(T) against ωB97M-V": {"on_each_member's_sign": {"agree": 7, "disagree": 0}, "on_each_pair's_order": {"agree": 20, "disagree": 0, "too_close_to_tell": 1}, "mean_difference": 0.0343, "mean_absolute_difference_as_percent_of_the_mean_size": 0.4, "mean_absolute_difference_in_changes_between_members_as_percent_of_their_mean_size": 3.5}}}, {"quantity": "the threshold at 0 K of dissociative attachment, with the electron on what remains, in eV", "methods_and_checks": ["A threshold is the least energy that an electron has to bring for the parts at rest, with no barrier or resonance calculated, and a negative one means that the step gives out energy. Single points in PySCF, in a triple-zeta basis with diffuse functions (quadruple zeta for CCSD(T)), on ωB97X-D3(BJ) structures, with a shared spin–orbit shift and, unless the value is vertical, zero-point energy. A member may never have been made. Each ion has the lowest form that any start reached. Other isomers weren't searched for, and may lie lower. Thresholds of attachment aren't checked against measurements."], "members": [{"member": "e⁻ + CdH2 → CdH⁻ + H (X = H)", "ωB97M-V": 2.14, "PBE0-D3(BJ)": 2.0, "r²SCAN-D4": 2.06, "B2GP-PLYP-D3(BJ)": 2.02, "CCSD(T)": 2.02}, {"member": "e⁻ + CdMe2 → CdMe⁻ + CH3 (X = Me)", "ωB97M-V": 1.81, "PBE0-D3(BJ)": 1.71, "r²SCAN-D4": 1.58, "B2GP-PLYP-D3(BJ)": 1.7, "CCSD(T)": 1.69}, {"member": "e⁻ + CdF2 → CdF⁻ + F (X = F)", "ωB97M-V": 2.38, "PBE0-D3(BJ)": 2.23, "r²SCAN-D4": 2.37, "B2GP-PLYP-D3(BJ)": 2.21, "CCSD(T)": 2.24}, {"member": "e⁻ + CdCl2 → CdCl⁻ + Cl (X = Cl)", "ωB97M-V": 1.66, "PBE0-D3(BJ)": 1.6, "r²SCAN-D4": 1.61, "B2GP-PLYP-D3(BJ)": 1.45, "CCSD(T)": 1.48}, {"member": "e⁻ + CdBr2 → CdBr⁻ + Br (X = Br)", "ωB97M-V": 1.07, "PBE0-D3(BJ)": 1.1, "r²SCAN-D4": 1.12, "B2GP-PLYP-D3(BJ)": 0.97, "CCSD(T)": 0.95}, {"member": "e⁻ + CdI2 → CdI⁻ + I (X = I)", "ωB97M-V": 0.47, "PBE0-D3(BJ)": 0.53, "r²SCAN-D4": 0.5, "B2GP-PLYP-D3(BJ)": 0.42, "CCSD(T)": 0.35}, {"member": "e⁻ + Cd(OH)2 → Cd(OH)⁻ + OH (X = OH, hydroxo)", "ωB97M-V": 1.79, "PBE0-D3(BJ)": 1.69, "r²SCAN-D4": 1.72, "B2GP-PLYP-D3(BJ)": 1.7, "CCSD(T)": 1.72}], "agreement": {"margin": 0.05, "all methods": {"on_each_member's_sign": {"agree": 7, "disagree": 0}, "on_each_pair's_order": {"agree": 19, "disagree": 0, "too_close_to_tell": 2}}, "PBE0-D3(BJ) against ωB97M-V": {"on_each_member's_sign": {"agree": 7, "disagree": 0}, "on_each_pair's_order": {"agree": 20, "disagree": 0, "too_close_to_tell": 1}, "mean_difference": -0.0657, "mean_absolute_difference_as_percent_of_the_mean_size": 5.7, "mean_absolute_difference_in_changes_between_members_as_percent_of_their_mean_size": 12.6}, "r²SCAN-D4 against ωB97M-V": {"on_each_member's_sign": {"agree": 7, "disagree": 0}, "on_each_pair's_order": {"agree": 19, "disagree": 0, "too_close_to_tell": 2}, "mean_difference": -0.0514, "mean_absolute_difference_as_percent_of_the_mean_size": 4.6, "mean_absolute_difference_in_changes_between_members_as_percent_of_their_mean_size": 14.0}, "B2GP-PLYP-D3(BJ) against ωB97M-V": {"on_each_member's_sign": {"agree": 7, "disagree": 0}, "on_each_pair's_order": {"agree": 20, "disagree": 0, "too_close_to_tell": 1}, "mean_difference": -0.121, "mean_absolute_difference_as_percent_of_the_mean_size": 7.5, "mean_absolute_difference_in_changes_between_members_as_percent_of_their_mean_size": 8.2}, "CCSD(T) against ωB97M-V": {"on_each_member's_sign": {"agree": 7, "disagree": 0}, "on_each_pair's_order": {"agree": 20, "disagree": 0, "too_close_to_tell": 1}, "mean_difference": -0.124, "mean_absolute_difference_as_percent_of_the_mean_size": 7.7, "mean_absolute_difference_in_changes_between_members_as_percent_of_their_mean_size": 4.6}}}]}